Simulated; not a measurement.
{"formula": "K3Cu2InF9", "space_group": "C2/m", "property": "relaxed structure and formation energy", "method": {"name": "r²SCAN+U (U = 3 eV on Cu)", "program": "dft", "known_error": "On oxides, oxysalts and halides of mono- and divalent Cu in our tests, each left out of the fit of its elements' energies, it missed measured formation enthalpies by 0.02 eV per atom on average. Its competing phases and elements may have used any of our builds. Put on one zero, their energies agreed within 0.13 meV per atom in nine of ten, but about one magnetic run in fifty ended in another state."}, "notes": ["A learned potential took the relaxation's first steps, and DFT finished it. No distortion of lower symmetry was looked for, except any that an order of spins or orbitals brings, so the crystal may be unstable against one.", "The hull is built from a list of measured and predicted phases of these elements, in the same method. Most of those were relaxed by a learned potential and then loosely by DFT, which in a few left the potential's cell as it was.", "The energies of the metals with a U, and of O₂, F₂ and Cl₂, each have a shift that is fitted to measured formation enthalpies.", "A label such as K1 counts that element's sites, in the structure's order.", "The formation energy is relative to bcc K, Cu's fitted energy, tetragonal In and F₂'s fitted energy.", "Our list of phases has no other structure of this formula, so none was compared.", "r²SCAN+U can choose the wrong magnetic order, or give one to a crystal that really has none.", "With a U, an order of the d orbitals can distort a crystal far more than it really does."], "caution": "Some of these results are doubtful; see the notes after them.", "structure": {"cell": {"a": 9.994, "b": 5.964, "c": 7.3, "beta": 92.47}, "sites": [["K", "2a", 0, 0, 0], ["K", "4i", 0.3299, 0, 0.2987], ["Cu", "4i", 0.3363, 0, 0.8423], ["In", "2c", 0, 0, 0.5], ["F", "2b", 0, 0.5, 0], ["F", "4e", 0.25, 0.25, 0], ["F", "4i", 0.1838, 0, 0.6469], ["F", "8j", 0.0689, 0.2432, 0.3261]], "relaxed_in": "r²SCAN+U (U = 3 eV on Cu)", "before_relaxation": {"source": "a calculated one from the Alexandria database", "space_group": "P-3m1", "cell": {"a": 5.961, "c": 7.397}, "sites": [["K", "1a", 0, 0, 0], ["K", "2d", "1/3", "2/3", 0.3023], ["Cu", "2d", "1/3", "2/3", 0.8451], ["In", "1b", 0, 0, 0.5], ["F", "3e", 0.5, 0, 0], ["F", "6i", 0.1658, 0.8342, 0.6665]]}}, "values": {"formation_energy_eV_per_atom": -2.544, "energy_above_hull_meV_per_atom": 54, "band_gap_eV": 0.0, "states_at_fermi_level_per_eV_per_atom": 0.05, "unenhanced_sommerfeld_coefficient_mJ_per_K2_per_mol_of_atoms": 0.11, "density_g_per_cm3": 4.05, "volume_Å3_per_atom": 14.49, "magnetic_order": "ferromagnetic", "kind_of_order_is_decided_in_this_method": false, "net_moment_μB_per_formula_unit": 1.0, "dimensions_of_bonding": 3, "is_polar": false, "nearest_neighbours_Å": {"Cu–F": 1.96, "In–F": 2.06, "K–F": 2.73}, "neighbours": {"K1 and K2": "12 F at 2.73 to 3.26 Å [KF₁₂ cuboctahedron]", "Cu": "6 F at 1.96 to 2.20 Å [CuF₆ octahedron, uneven bonds, angles 86 to 94°]", "In": "6 F (4 at 2.06 and 2 at 2.09 Å) [InF₆ octahedron]", "F1 and F2": "2 Cu at 1.96 to 2.09 Å (180° apart) and 4 K at 2.73 to 2.98 Å", "F3 and F4": "1 Cu at 2.04 to 2.20 Å, 1 In at 2.06 to 2.09 Å (Cu–F–In 167 to 174°) and 4 K at 2.84 to 3.26 Å"}, "shortest_distances_of_other_pairs_Å": {"K–Cu": 3.34, "K–In": 3.65, "K–K": 3.87, "Cu–Cu": 3.92}, "lowest_mixture_of_other_formulas": [{"formula": "KCuF3", "space_group": "I4/mcm", "share_of_atoms": 0.5, "formation_energy_eV_per_atom": -2.417, "structure_is_from": "the Materials Project"}, {"formula": "K2InF5", "space_group": "Pnma", "share_of_atoms": 0.267, "formation_energy_eV_per_atom": -2.996, "structure_is_by_analogy": true}, {"formula": "KInF4", "space_group": "P3_121", "share_of_atoms": 0.2, "formation_energy_eV_per_atom": -2.954, "structure_is_by_analogy": true}, {"formula": "Cu", "share_of_atoms": 0.033}], "energy_above_that_mixture_meV_per_atom": 54}, "notes_on_the_results": {"notes": ["The states at the Fermi level are averaged over about 0.1 eV. Its bands overlap so little that this average may be what gives it most of them, so they and the Sommerfeld coefficient are only rough.", "The crystal's relaxation began in space group P-3m1 with 15 atoms in the primitive cell, and didn't keep that symmetry.", "Through its 6 F, Cu shares corners with 3 Cu (Cu–F–Cu 180°) and 3 In. Through its 6 F, In shares corners with 6 Cu. That count leaves out K.", "The lowest calculated mixture of competing phases rests on the fitted energy of Cu, with which that metal's compounds are usually off by 0.1 eV for each of its atoms, and seldom by over 0.3. Alloys and other metal-rich compounds of Cu are left out in r²SCAN+U, and one of them might lower the mixture.", "The magnetic order is undecided, since the lowest states are too close to rank with confidence.", "Occupations of the d shells' natural orbitals, out of 1 for each spin, with U = 3 eV on Cu: Cu, majority 1.00 × 3, 0.99 × 2 and minority 1.00 × 3, 0.99, 0.59.", "The electrons with a U may settle in several states, and this is the lowest that a search found in this cell. The orbitals with a U have less symmetry than the starting structure, and the atoms were free to follow.", "Any gap is under 0.05 eV, as the valence and conduction bands touch or nearly do.", "The crystal comes out as a metal with its U, which suits insulators: a U favours moments, and an order of charges or orbitals that would open a gap can be missed."]}, "run_times": {"relaxation_and_ground_state": ["The learned potential PET-MAD, first guess at the structure, which DFT may not use (15 atoms): 8 s on 4 vCPUs (AMD EPYC).", "r²SCAN+U single point (15 atoms, 4×4×4 k-mesh, spin-polarised): 53 s on 4 vCPUs (Intel Xeon).", "r²SCAN+U search for the lowest filling of the orbitals, 3 runs (15 atoms, 18 k-points, spin-polarised, light settings): 14 to 87 s each on 4 vCPUs (Intel Xeon), summing to 1.9 min.", "r²SCAN+U single point, 10 runs (15 atoms): from 13 s (30 k-points, spin-polarised, light settings) to 45 s (4×4×4 k-mesh, spin-polarised) on 4 vCPUs (Intel Xeon), summing to 5.2 min.", "r²SCAN+U single point, 23 runs (spin-polarised): from 9 s (15 atoms, 144 k-points, light settings) to 2.2 min (60 atoms, 128 k-points) on 16 vCPUs, summing to 14 min.", "r²SCAN+U relaxation, 2 runs (15 atoms, spin-polarised): 37 s (180 k-points, 6 steps) and 52 s (240 k-points, 7 steps) on 16 vCPUs (Intel Xeon).", "r²SCAN+U single point with band energies, 4 runs (15 atoms, 512 k-points, spin-polarised): from 31 s (bands at 17 k-points) to 92 s (bands at 283 k-points) on 16 vCPUs (Intel Xeon), summing to 3.4 min.", "Together these used 5.7 vCPU-hours."]}}